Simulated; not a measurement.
{"formula": "RbKSc2S4", "space_group": "P-6m2", "property": "band gap", "method": {"name": "HSE06, without phonons or spin–orbit coupling, but for the values that name the coupling", "program": "dft", "known_error": "In our tests on 150 semiconductors to which it gave 1 to 4 eV, HSE06 missed the measured gap by 0.3 eV on average, and was up to about 1 eV too narrow in ionic ones."}, "notes": ["HSE06's band edges were sought on its k-mesh, at points where the ground state's bands lie at or near their edges, and where its own levels pointed to a narrower gap. So a place that symmetry doesn't fix is usually taken from those bands, and is only rough.", "Coordinates of k are in the reciprocal axes of the conventional cell."], "structure": {"cell": {"a": 3.835, "c": 14.861}, "sites": [["Rb", "1a", 0, 0, 0], ["K", "1d", "1/3", "2/3", 0.5], ["Sc", "2i", "2/3", "1/3", 0.2556], ["S", "2g", 0, 0, 0.3497], ["S", "2h", "1/3", "2/3", 0.1617]], "relaxed_in": "r²SCAN", "starting_structure": "a calculated one from the Open Quantum Materials Database"}, "values": {"band_gap_eV": 2.84, "gap_type": "indirect", "valence_top_at": "Γ", "conduction_bottom_at": "M", "least_direct_gap_eV": 3.71, "least_direct_gap_at": "near k = (0.24, 0, 0)", "band_gap_with_spin_orbit_eV": 2.81}, "ground_state": {"method": "r²SCAN", "program": "dft", "energy_above_hull_meV_per_atom": 1, "band_gap_eV": 2.16, "magnetic_order": "none"}, "notes_on_the_results": {"notes": ["The gap with spin–orbit coupling is HSE06's, less the 0.03 eV that the coupling takes from the gap in r²SCAN on this structure."]}, "run_times": {"this_property": ["HSE06 single point with band energies (8 atoms, 72 k-points, bands at 1 k-point): 13 s on 16 vCPUs (Intel Xeon).", "r²SCAN+SOC single point with band energies (8 atoms, 72 k-points, with a search for the band edges over many further k-points): 26 s on 16 vCPUs (Intel Xeon).", "Together these used 10 vCPU-minutes.", "Of these, the runs added for a study of the band edges with spin–orbit coupling (methods run: r²SCAN+SOC) used 6.9 vCPU-minutes.", "A calculation may also rest on runs that weren't added for it."]}}